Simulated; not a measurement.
{"formula": "Nd4Rh4Ge3", "space_group": "C2/c", "property": "orbital make-up of the electronic states", "method": {"name": "r²SCAN, with Löwdin's projections of the states", "program": "our DFT code", "known_error": "In our tests on 61 crystals, our DFT code and VASP agreed within 0.05 eV on a centre and 1 point on a share nine times in ten, but another choice of orbitals often changes a share by 10 to 60% of itself, and typically moves a centre by 0.1 eV, or by 0.3 for an early metal's d and 0.7 for a metal's p."}, "notes": ["Our DFT code projects the states on free atoms' orbitals, made orthogonal by Löwdin's method, and our own script averages over energy, so counts and shares are approximate.", "A shell's centre is the mean energy of the middle 80% of its filled states, over all its element's atoms, and its marks are the means around their 10% and 90% points. Its count includes its share of the bonds, so a formally empty shell has one too.", "Energies are from the Fermi level, and states are counted down to −12 eV, or −17 for Nd 5d, Ge 4s and Ge 4p. A shell may have gaps between its marks, so its centre is a mean and needn't be a level. Weight in a distant band can pull a mark far out, and the centre too.", "Densities of states are of both spins, and are converged to about 5%, except beside narrow peaks and in dips. Those at the Fermi level are averaged over about 0.1 eV, so beside a steep edge they take in its tail.", "The rest of the states lies in shells that aren't named, such as most elements' outer s, or in no orbital, as between the atoms. Most metals' empty p shells aren't projected on, so their neighbours' counts and shares take in part of that weight.", "The d shell of Nd is wide enough to take in part of the neighbours' states, so its weight in the filled states and at the Fermi level can be too high.", "The remaining notes are on the crystal's structure and ground state.", "Nd is calculated as trivalent, with its 4f electrons held in the core, so their moment and levels are left out. Its PAW file is pslibrary's, regenerated with an added f projector that was set by agreement with VASP."], "structure": {"cell": {"a": 21.118, "b": 5.694, "c": 8.011, "beta": 110.02}, "sites": [["Nd", "8f", 0.067, 0.1463, 0.1696], ["Nd", "8f", 0.1703, 0.3854, 0.8988], ["Rh", "8f", 0.0619, 0.3649, 0.5176], ["Rh", "8f", 0.2208, 0.1489, 0.3165], ["Ge", "4e", 0, 0.6425, 0.25], ["Ge", "8f", 0.1724, 0.12, 0.5605]], "relaxed_in": "r²SCAN", "starting_structure": "a calculated one from the Materials Project"}, "values": {"filled_shells": {"Nd 5d": {"electrons_per_atom": 2.1, "centre_eV": -2.47, "lower_mark_eV": -6.0, "upper_mark_eV": -0.5}, "Rh 4d": {"electrons_per_atom": 8.4, "centre_eV": -2.55, "lower_mark_eV": -4.1, "upper_mark_eV": -1.3}, "Ge 4s": {"electrons_per_atom": 1.3, "centre_eV": -9.1, "lower_mark_eV": -9.6, "upper_mark_eV": -6.0}, "Ge 4p": {"electrons_per_atom": 2.9, "centre_eV": -3.0, "lower_mark_eV": -4.6, "upper_mark_eV": -0.7}}, "states_at_the_fermi_level_per_eV_per_atom": 0.43, "mean_states_per_eV_per_atom_in_ranges_from_the_fermi_level": {"−1.5 to 0 eV": 0.58, "−0.3 to 0 eV": 0.46, "0 to 0.3 eV": 0.45, "0 to 1.5 eV": 0.68}, "shares_at_the_fermi_level_percent": {"Nd 5d": 38, "Rh 4d": 30, "Ge 4p": 21, "Ge 4s": 1, "the rest": 9}, "states_at_the_fermi_level_per_eV_per_atom_of_its_element": {"Nd 5d": 0.45, "Rh 4d": 0.35, "Ge 4s": 0.017, "Ge 4p": 0.33}}, "ground_state": {"method": "r²SCAN", "program": "our DFT code", "energy_above_hull_meV_per_atom": 0, "magnetic_order_without_4f_moments": "none"}, "notes_on_the_results": {"notes": ["Within 1.5 eV of the Fermi level the density of states, per eV and atom and averaged over about 0.1 eV, is highest (0.97) at +0.70 eV. Within 1.5 eV of the Fermi level it is lowest (0.39) at +0.30 eV."]}, "run_times": {"this_property": ["Our DFT code, r²SCAN single point with density of states (22 atoms, 245 k-points, 1,296-point k-mesh for the density of states): 8.0 min on 16 vCPUs (AMD EPYC)."]}}